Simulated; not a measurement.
{"formula": "SrHfO3", "space_group": "I4/mcm", "property": "electric field gradients and quadrupole couplings", "method": {"name": "r²SCAN", "program": "dft", "known_error": "In our tests on 74 crystals, 83 quadrupole couplings of various elements lay typically 10% from the measured ones, and within 25% four times in five, though small ones can be far off."}, "notes": ["The gradients are for atoms at rest. Vzz is the tensor's principal value of largest size. A coupling is the size of eQVzz/h, for the isotope's tabulated quadrupole moment Q (Stone, IAEA, INDC(NDS)-0833, 2021). A site's number counts its element's sites in the structure's order.", "Spin–orbit coupling is left out, which can move the gradients at and beside Hf. In our tests it moved some heavy elements' by next to nothing, and Bi's in Bi₂Se₃ by over half.", "The remaining notes are on the crystal's structure and ground state.", "A real form can lie above another if it is made at high pressure or temperature. DFT can also misrank two forms, as r²SCAN puts rutile above anatase, and hcp Co above bcc.", "The gap in r²SCAN is typically 20 to 30% too narrow, by our tests.", "With spin–orbit coupling a gap in r²SCAN is usually too narrow, so it needn't be nearer the real one than the gap without."], "caution": "The crystal's structure or ground state is in some doubt; see the notes after the results.", "structure": {"cell": {"a": 5.743, "c": 8.294}, "sites": [["Sr", "4b", 0, 0.5, 0.25], ["Hf", "4c", 0, 0, 0], ["O", "4a", 0, 0, 0.25], ["O", "8h", 0.1959, 0.6959, 0]], "relaxed_in": "r²SCAN", "starting_structure": "a calculated one from the Materials Project"}, "values": {"sites": {"Sr": {"Vzz_1e21_V_per_m2": -6.7, "asymmetry": 0.0, "isotope": "87Sr", "quadrupole_coupling_size_MHz": 49.4, "highest_NQR_line_MHz": 8.23}, "Hf": {"Vzz_1e21_V_per_m2": -0.012, "asymmetry": 0.0, "isotope": "177Hf", "quadrupole_coupling_size_MHz": 0.99, "highest_NQR_line_MHz": 0.212}, "O1": {"Vzz_1e21_V_per_m2": -1.12, "asymmetry": 0.0, "Vzz_axis": "along c (towards a neighbouring Hf)", "isotope": "17O", "quadrupole_coupling_size_MHz": 0.694, "highest_NQR_line_MHz": 0.208}, "O2": {"Vzz_1e21_V_per_m2": 0.7, "asymmetry": 0.13, "Vzz_axis": "along c", "isotope": "17O", "quadrupole_coupling_size_MHz": 0.433, "highest_NQR_line_MHz": 0.13}}}, "ground_state": {"method": "r²SCAN", "program": "dft", "energy_above_hull_meV_per_atom": 7, "magnetic_order": "none"}, "notes_on_the_results": {"notes": ["By Löwdin's projections, O1's p orbital along the axis of Vzz holds 1.67 electrons, and the two across it 1.67 each on average; O2's p orbital along the axis of Vzz holds 1.67 electrons, and the two across it 1.67 each on average. These counts move charge from anions to cations, so they compare only between sites with like neighbours, and to about 0.03 electron. So small an imbalance says little about the gradient.", "The remaining notes are on the crystal's structure and ground state.", "The crystal lies 7 meV per atom above another structure of this formula, one from the Materials Project in space group Pnma."]}, "run_times": {"this_property": ["r²SCAN single point with electric field gradients (10 atoms, 7×7×7 k-mesh): 8 s on 4 vCPUs (AMD EPYC).", "r²SCAN single point (10 atoms, 7×7×7 k-mesh): 9 s on 4 vCPUs (AMD EPYC).", "Together these used 68 vCPU-seconds."]}}